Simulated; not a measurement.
{"formula": "RaAg6Cl8", "space_group": "R-3", "property": "relaxed structure and formation energy", "method": {"name": "r²SCAN+rVV10", "program": "dft", "known_error": "On compounds with a large volume per atom in our tests, it missed measured formation enthalpies by 0.06 eV per atom and volumes by 1.7% on average."}, "notes": ["A learned potential took the relaxation's first steps, and DFT finished it. No distortion of lower symmetry was looked for, except any that an order of spins or orbitals brings, so the crystal may be unstable against one.", "The values with spin–orbit coupling rest on a further run, with no atom moved. All the others leave it out.", "The hull is built from a list of measured and predicted phases of these elements, in the same method. Most of those were relaxed by a learned potential and then loosely by DFT, which in a few left the potential's cell as it was.", "In our tests the cohesive energies of 22 transition metals missed by 0.4 eV per atom on average, and a compound carries its elements' errors in proportion.", "A label such as Cl1 counts that element's sites, in the structure's order.", "The formation energy is relative to fcc Ag, bcc Ra and Cl₂ molecules.", "Our list of phases has no other structure of this formula, so none was compared.", "Nearly all the compounds of Ra from which the hull is built are copies of like elements' compounds, so a missing competing phase is likelier than usual.", "Radium has no stable isotope, so this crystal is radioactive.", "r²SCAN+rVV10 puts Cu's and Ag's filled d levels too high, so such a compound's gap is typically 1 to 2 eV too narrow, and can close."], "values": {"formation_energy_eV_per_atom": -1.091, "energy_above_hull_meV_per_atom": 42, "cohesive_energy_eV_per_atom": 3.17, "band_gap_eV": 2.13, "gap_is_direct": false, "least_direct_gap_eV": 2.16, "density_g_per_cm3": 5.15, "volume_Å3_per_atom": 24.89, "magnetic_order": "none", "formation_energy_with_spin_orbit_eV_per_atom": -1.087, "band_gap_with_spin_orbit_eV": 2.1, "least_direct_gap_with_spin_orbit_eV": 2.1, "dimensions_of_bonding": 3, "is_polar": false, "nearest_neighbours_Å": {"Ag–Cl": 2.53, "Ra–Cl": 3.22}, "neighbours": {"Ag": "5 Cl (4 at 2.53 to 2.78 and 1 at 3.33 Å) and 1 Ag at 2.92 Å [1 more Cl at 3.80 Å]", "Ra": "8 Cl (6 at 3.22 and 2 at 3.28 Å) [RaCl₈ cube]", "Cl1": "3 Ag at 2.53 Å and 1 Ra at 3.28 Å", "Cl2": "4 Ag (3 at 2.56 to 2.78 and 1 at 3.33 Å) and 1 Ra at 3.22 Å"}, "lowest_mixture_of_other_formulas": [{"formula": "AgCl", "space_group": "Fm-3m", "share_of_atoms": 0.8, "formation_energy_eV_per_atom": -0.673, "structure_is_from": "the Materials Project"}, {"formula": "RaCl2", "space_group": "Pnma", "share_of_atoms": 0.2, "formation_energy_eV_per_atom": -2.971, "structure_is_by_analogy": true}], "energy_above_that_mixture_meV_per_atom": 42}, "structure": {"cell": {"a": 10.911, "c": 10.864}, "sites": [["Ag", "18f", 0.0156, 0.2346, 0.3489], ["Ra", "3a", 0, 0, 0], ["Cl", "6c", 0, 0, 0.3023], ["Cl", "18f", 0.0289, 0.5913, 0.775]], "relaxed_in": "r²SCAN+rVV10", "before_relaxation": {"source": "a guess, made by putting other elements into another crystal's structure, with its cell estimated from like compounds, by learned potentials and a fit to DFT's volumes", "space_group": "R-3", "cell": {"a": 10.866, "c": 11.241}, "sites": [["Ag", "18f", 0.0161, 0.2359, 0.3514], ["Ra", "3a", 0, 0, 0], ["Cl", "6c", 0, 0, 0.2955], ["Cl", "18f", 0.0295, 0.5928, 0.776]]}}, "notes_on_the_results": {"notes": ["Through its 5 Cl, Ag shares edges with 3 Ag and 2 Ra, and corners with 8 Ag (Ag–Cl–Ag 100 to 159°) and 1 Ra. Through its 8 Cl, Ra shares edges with 12 Ag, and corners with 6 Ag.", "The relaxed crystal is itself among the listed phases, one built by analogy with a form of BaAg₆Cl₈.", "No moments survive from a start with parallel spins.", "The band gap is indirect, from a point near k = (0.29, 0.03, 0.19) to Γ. At their nearest, the two edges' k-points lie 0.23 Å⁻¹ apart. The least direct gap lies at Γ. Here k is in the reciprocal axes of the conventional cell."]}, "run_times": {"relaxation_and_ground_state": ["The learned potential PET-MAD, first guess at the structure, which DFT may not use (15 atoms): 18 s on 4 vCPUs (Intel Xeon).", "r²SCAN+rVV10 single point, 2 runs (15 atoms): 41 s (3×3×3 k-mesh) and 72 s (20 k-points, spin-polarised) on 4 vCPUs (Intel Xeon).", "r²SCAN+rVV10 single point (15 atoms, 5×5×5 k-mesh): 20 s on 16 vCPUs (Intel Xeon).", "r²SCAN+rVV10 relaxation (15 atoms, 20 k-points, 9 steps): 63 s on 16 vCPUs (Intel Xeon).", "r²SCAN+rVV10 single point with band energies, 3 runs (15 atoms, 54 k-points): from 10 s (bands at 18 k-points) to 19 s (bands at 33 k-points) on 16 vCPUs (Intel Xeon), summing to 44 s.", "r²SCAN+rVV10+SOC single point with band energies (15 atoms, 3×3×3 k-mesh, bands at 8 k-points): 84 s on 16 vCPUs (Intel Xeon).", "Together these used 65 vCPU-minutes."]}}